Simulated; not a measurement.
{"formula": "KNH2", "space_group": "P2_1/m", "property": "quasiparticle band gap", "method": {"name": "G₀W₀ from r²SCAN, without phonons or spin–orbit coupling", "program": "dft", "known_error": "In our tests on 44 semiconductors without heavy atoms, none an oxide, G₀W₀ from r²SCAN missed the measured band gap by 0.15 eV on average, and was more often too wide."}, "notes": ["Excitons absorb light below this gap: by some tens of meV in a covalent semiconductor, by up to several tenths of an eV in an oxide, and by 1 to 4 eV where molecular ions or separate groups, such as NO₂⁻ or VO₄³⁻, hold them.", "The DFT code gives the quasiparticle levels, and our own scripts extrapolate them in plane waves and k-points and interpolate them onto a denser mesh of k-points.", "Coordinates of k are in the reciprocal axes of the conventional cell."], "caution": "Some of these results are doubtful; see the notes after them.", "structure": {"cell": {"a": 4.508, "b": 3.71, "c": 6.1, "beta": 95.49}, "sites": [["K", "2e", 0.2229, 0.25, 0.3088], ["N", "2e", 0.275, 0.25, 0.7665], ["H", "4f", 0.3028, 0.0377, 0.874]], "relaxed_in": "r²SCAN+rVV10", "starting_structure": "a measured one from the Crystallography Open Database"}, "values": {"band_gap_eV": 5.13, "gap_type": "direct, or nearly so", "valence_top_at": "Γ", "conduction_bottom_at": "Γ", "least_direct_gap_eV": 5.13, "numerical_error_eV": 0.07, "quasiparticle_weight_at_valence_top": 0.78, "quasiparticle_weight_at_conduction_bottom": 0.85, "gap_between_the_same_states_in_r²SCAN_eV": 2.83, "gap_between_the_same_states_with_bare_exchange_eV": 10.8}, "ground_state": {"method": "r²SCAN+rVV10", "program": "dft", "energy_above_hull_meV_per_atom": 0, "band_gap_eV": 2.74, "magnetic_order": "none"}, "notes_on_the_results": {"notes": ["G₀W₀ starts from r²SCAN without rVV10, whose gap on this structure is 2.82 eV.", "Other k-points, in another valley or along a flat band, lie so near an edge in energy that whether the gap is direct is too close to tell. Taken at face value, the valence band is 0.01 eV lower at the zone-boundary point k = (0, 0, 0.5) than at Γ.", "On 64 k-points, with the screening and the empty bands cut off at 100 eV, G₀W₀'s gap is an unconverged 4.75 eV. Extrapolating the mesh, from 32 and 64 points, changes that by 0.00 eV. Extrapolating the basis, by runs with harder PAW files and cutoffs of up to 260 eV on a coarser mesh, and by a remainder that is fitted to higher cutoffs in small cells, changes it by +0.38 eV. The numerical error is about ±0.07 eV, mostly from the basis.", "The remaining notes are on the crystal's structure and ground state.", "Its volume ends 8% smaller than in the measured structure from which it began. The calculation leaves out thermal and zero-point expansion.", "Learned potentials relaxed some other structures of this formula and put them higher, and DFT didn't calculate them, so one may still be lower."]}, "run_times": {"this_property": ["G₀W₀@r²SCAN quasiparticle energies with their ground state, 6 runs (8 atoms): from 13 s (12 k-points, 247 bands, 100 eV screening cutoff) to 64 s (12 k-points, 983 bands, 260 eV screening cutoff) on 4 vCPUs (Intel Xeon), summing to 3.0 min.", "r²SCAN+rVV10 single point with band energies (8 atoms, 90 k-points, bands at 26 k-points): 10 s on 4 vCPUs (Intel Xeon).", "Together these used 13 vCPU-minutes."]}}